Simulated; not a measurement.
{"formula": "Cs2Ag2PuTe4", "space_group": "C2/m", "property": "Bader charges", "method": {"name": "r²SCAN+rVV10, with Bader's analysis of the density", "program": "our DFT code", "known_error": "In our tests on over 100 crystals, our DFT code's and VASP's mean charges of an element differed by 0.01 e in the median, and by about 0.3 e at most, in perchlorates, where our DFT code's match a calculation with all the electrons."}, "notes": ["Sites are numbered by element in the order of the structure's list, and are given only where an element's atoms differ by 0.05 e or more.", "A Bader charge is not an oxidation state: in a salt it's usually smaller, and in an alloy it also counts how the atoms share the space.", "Our own script averages the atoms' charges, and gives any maximum of the density on a bond between two like atoms of a non-metal or metalloid to those atoms.", "The values leave out spin–orbit coupling.", "The remaining notes are on the crystal's structure and ground state.", "A partly filled 5f shell has several states in r²SCAN, and a calculation can end in one that is up to 0.1 eV per atom above the lowest, with another gap and another ranking of the magnetic orders.", "The ground state's band edges weren't searched for again with spin–orbit coupling, so its gap with that may be too wide. The ground state's two gaps alone don't show whether spin–orbit coupling has inverted the bands.", "r²SCAN+rVV10 can choose the wrong magnetic order, or give one to a crystal that really has none."], "caution": "The crystal's structure or ground state is in some doubt; see the notes after the results.", "structure": {"cell": {"a": 16.488, "b": 4.529, "c": 8.913, "beta": 108.64}, "sites": [["Cs", "4i", 0.1336, 0, 0.5675], ["Ag", "4i", 0.3171, 0, 0.0171], ["Pu", "2a", 0, 0, 0], ["Te", "4i", 0.1926, 0, 0.181], ["Te", "4i", 0.4854, 0, 0.228]], "relaxed_in": "r²SCAN+rVV10", "starting_structure": "a calculated one from the Alexandria database"}, "values": {"mean_charges_e": {"Cs": 0.75, "Ag": 0.1, "Pu": 1.63, "Te": -0.84}, "charges_of_unlike_sites_e": {"Te1": -0.72, "Te2": -0.95}, "mean_basin_volumes_Å3": {"Cs": 38.7, "Ag": 22.3, "Pu": 22.2, "Te": 42.7}}, "ground_state": {"method": "r²SCAN+rVV10", "program": "our DFT code", "energy_above_hull_meV_per_atom": 0, "magnetic_order": "antiferromagnetic"}, "notes_on_the_results": {"notes": ["The remaining notes are on the crystal's structure and ground state.", "The ground state's moments on plutonium are the spins alone, without the orbital moments that spin–orbit coupling brings. The real moments on plutonium, and their order, may be quite different, or they may vanish.", "In r²SCAN+rVV10, a gap as narrow as this crystal's is often half the real one, or less."]}, "run_times": {"this_property": ["Our DFT code, r²SCAN+rVV10 single point with Bader charges (18 atoms, 144 k-points, spin-polarised): 6.2 min on 16 vCPUs (Intel Xeon)."]}}